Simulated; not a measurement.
{"formula": "Pt2Si", "space_group": "I4/mmm", "property": "Seebeck coefficient against doping and temperature", "of": {"carriers": "electrons"}, "method": {"name": "Boltzmann equation at a constant relaxation time, on r²SCAN's bands with spin–orbit coupling", "program": "The DFT code and BoltzTraP2 26.3.1", "known_error": "In our tests on six undoped semimetals at 300 K, it had the wrong sign in four, and missed the measured coefficients by 9 to 177 μV/K. In later tests with the DFT code on ScAs and WSi₂, whose bands overlap by over 1 eV, it had the right signs, and missed their small coefficients by up to 7 μV/K. Our only test on a doped crystal whose bands overlap by over 0.1 eV in r²SCAN was Cu₃SbSe₄, which is really a semiconductor, and there it missed measured coefficients by up to 340 μV/K."}, "notes": ["Each mass is that of one parabolic band with as many electrons and the same conductivity or Seebeck coefficient. Those are of the electrons alone, and count the undoped crystal's own among them.", "The values without an axis are for grains of all orientations side by side.", "While one sign of carrier conducts, the coefficient depends on how the relaxation time changes with energy, and not on its length. The second set of values has scattering in proportion to the density of states, which in doped crystals missed measurements by more, nearly always falling short, and sometimes had the wrong sign. Among undoped semimetals it had the measured sign in CoSi, NbP, NbAs, TaAs and ScAs, but on r²SCAN's bands not in Fe₂VAl.", "Doping only moves the Fermi level in the static crystal's bands, which is crude at 10²¹ per cm³. Phonon drag and polarons are left out, and whether the crystal can be so doped or so heated isn't calculated."], "caution": "Some of these results are doubtful; see the notes after them.", "values": {"seebeck_coefficient_microvolt_per_K": null}, "structure": {"cell": {"a": 3.945, "c": 5.952}, "sites": [["Pt", "4d", 0, 0.5, 0.25], ["Si", "2a", 0, 0, 0]], "relaxed_in": "r²SCAN", "starting_structure": "a measured one from the Crystallography Open Database"}, "ground_state": {"method": "r²SCAN", "program": "dft", "energy_above_hull_meV_per_atom": 0, "magnetic_order": "none"}, "notes_on_the_results": {"notes": ["The interpolation misses further points by about 18 meV, which is more than our check allows. So the figures are only a guide, and aren't counted as this crystal's values.", "The undoped crystal's own electrons and holes change the coefficient by 10 μV/K or more up to 10²¹ per cm³ at 300 K, up to 10²¹ at 600 K and up to 10²¹ at 900 K, and the second set's often at heavier doping and lower temperature too. Those values hang on the overlap, and on giving electrons and holes the same relaxation time.", "The bands have an overlap of 3.65 eV, against an overlap of 4.16 eV without spin–orbit coupling. A narrow gap or an overlap can change much with the method, and these results with it.", "Within 0.3 eV of their bottom, the conduction bands have minima at the zone-boundary point k = (0.5, 0.5, 0) (2 valleys). Here k is in the reciprocal axes of the conventional cell. Valleys with a barrier of under 15 meV between them count as one.", "BoltzTraP2 interpolated the bands from 751 k-points that symmetry leaves distinct, and misses further points in and around the overlap by about 18 meV.", "If the real crystal has a gap, even HSE06 may leave it too narrow or closed, since the structure was relaxed without one, which can move the bonds that set it.", "The undoped values hang on the overlap, and the coefficient above all on the assumption that electrons and holes have the same relaxation time.", "The highest power factor is sought among the dopings of 10¹⁷ to 10²¹ per cm³ that give the coefficient the carriers' own sign, and leave the Fermi level within 0.5 eV of the overlap. At 300, 600 and 900 K it is still rising at one of those limits. At 300, 600 and 900 K its coefficient is under 100 μV/K in size, so the carriers' own conduction of heat would leave a poor thermoelectric."]}, "run_times": {"this_property": ["r²SCAN+SOC single point with band energies (3 atoms, 1,152 k-points, bands at 84 k-points): 14 s on 4 vCPUs (AMD EPYC).", "r²SCAN+SOC single point with band energies, 3 runs (3 atoms, 1,152 k-points): from 5 s (bands at 253 k-points) to 10 s (bands at 286 k-points) on 16 vCPUs (AMD EPYC), summing to 23 s.", "BoltzTraP2, band interpolation and Boltzmann transport (3 atoms, 7 bands, 751 irreducible k-points): 47 s on 4 vCPUs (Intel Xeon).", "BoltzTraP2, band interpolation and search for valleys (3 atoms, 7 bands, 751 irreducible k-points): 40 s on 4 vCPUs (Intel Xeon).", "Together these used 13 vCPU-minutes."]}}